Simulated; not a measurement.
{"fragment": "AlHCl2", "formula": "AlHCl2", "face": "Ni(111)", "about": "Part of a network of reactions for the thermal atomic layer deposition of Ni on itself. The slab was cut from the crystal at rev-vdW-DF2's lattice (a = 3.497 Å), and is 6.1 Å thick, with its lowest 50% of atoms held. It's a magnet in rev-vdW-DF2, with up to 0.7 μB on an atom, and the learned potentials that proposed its structures take no spin. In rev-vdW-DF2's tests of this slab with Cl, CO and an adatom, a finer k-mesh than the energies' moved an energy of adsorption by up to 0.01 eV (0.8%), a wider cell (where the site was the same) by 0.007 eV (0.4%), and more held layers by 0.01 eV (0.6%), where the percentages are of those energies' mean size. r²SCAN+rVV10 makes the clean slab a stronger magnet than rev-vdW-DF2 does (0.81 μB an atom against 0.65), and can stand apart on it: counted from CH₄ and H₂, it puts a C atom 0.48 eV higher, against at most 0.13 on the pure metals without spin.", "method": "Plane-wave PAW DFT. rev-vdW-DF2 made the structures and vibrations, from starts that learned potentials proposed, and r²SCAN+rVV10, optB88-vdW and RPBE are single points on those structures. optB88-vdW is close kin to rev-vdW-DF2, so their agreement shows little, and RPBE has no dispersion, so it binds large fragments too weakly. A star marks what is adsorbed. Each fragment is alone in its cell on a clean face, where a film that grows is crowded and rough. Energies are electronic, with no zero-point energy unless they say so. The slab is Ni64, with its lowest 32 atoms held, in a cell of 0.85 nm² by 22.5 Å, with a dipole correction. Its k-mesh is 2×2 shifted for structures and 3×3 shifted for energies, which are extrapolated from a Gaussian smearing of 0.2 eV. Each energy had a search for lower electronic states. rev-vdW-DF2's also tested for a magnet, and the other methods have spin only where it found one. Free molecules and solids were relaxed in rev-vdW-DF2 too, in cells and meshes of their own, and each method has one cutoff for them and the slab. Atoms count as bonded within 1.22 times the sum of their covalent radii plus 0.1 Å, and hollows of different stacking aren't told apart. Wavenumbers are with the slab held still, so by the reduced mass the stretch of a bond to one of its atoms is too low, by up to about half where that atom is much the lighter.", "search": "The learned potential PET-MAD relaxed 112 starts, which were made by docking it at random sites. It then tried 64 changes to the lowest. Another learned potential relaxed 144 more starts. DFT relaxed 6 of the proposed structures.", "known_errors": ["Against 9 binding energies of H, O and small molecules on Ru, Rh and Ir, derived from measurements, the mean absolute error was 0.33 eV (29% of the mean size) in rev-vdW-DF2, 0.49 (43%) in r²SCAN+rVV10, 0.33 (29%) in optB88-vdW and 0.29 (25%) in RPBE. In rev-vdW-DF2, all of them were too strong. RPBE's error is mostly that of NH₃ and two alkanes, which it binds too weakly or not at all. In rev-vdW-DF2, 7 differences between them of over 0.2 eV (0.61 on average) were 25% off, and 100% had the right sign. So rev-vdW-DF2 missed our pass mark (0.2 eV and 25%, with differences under 50% off and 85% right in sign). Trends between faces are barely tested. No measured case had a halogen, a precursor or a large ligand, or was on Mo or a compound.", "In all 26 whole reactions that were checked against tabulated enthalpies (of metal halides, carbonyls and RuO₄), all four methods put the way from the gaseous precursor to the film too far uphill, by a mean 1.6 to 1.9 eV a molecule (47% to 57% of the mean size). Their spread doesn't show this error, and how it's shared among the steps is unknown.", "A random 75 early fragments were searched again, about three times as hard and from another seed. In rev-vdW-DF2 that found a state over 0.1 eV lower (3% of a mean formation energy) in 6 of them, by at most 0.8 eV. The larger ones among them had had about 50 to 65 starts on PET-MAD, where later ones have 112."], "first_starts_that_became_something_else_on_PET-MAD": {"AlCl2* + H*": 58, "AlCl* + Cl* + H*": 30, "AlHCl* + Cl*": 9, "AlH* + 2 Cl*": 7, "others": 1}, "adsorption_energy_eV": {"reaction": "AlHCl2(g) → AlHCl2*", "rev-vdW-DF2": -1.73, "r²SCAN+rVV10": -2.13, "optB88-vdW": -1.73, "RPBE": -0.66, "range": "1.47 eV, 94% of their mean size (0.40 eV without RPBE)", "signs": "agree"}, "formation_energy_eV": {"reaction": "Al(solid) + 2 HCl(g) → AlHCl2* + 0.5 H2(g)", "rev-vdW-DF2": -3.4, "r²SCAN+rVV10": -3.81, "optB88-vdW": -3.64, "RPBE": -2.28, "range": "1.53 eV, 47% of their mean size (0.41 eV without RPBE)", "signs": "agree"}, "desorption": {"about": "Whole, by detailed balance with an ideal gas, assuming that every collision sticks with no barrier, on 15 sites a nm². It may react sooner. The adsorbate's atoms vibrate harmonically on a rigid slab, with imaginary modes and those under 50 cm⁻¹ raised to that, which understates the entropy of what is loosely bound.", "°C": [200, 300, 400], "rev-vdW-DF2_zero_point_change_on_adsorbing_eV": 0.01, "free_energy_of_adsorption_at_10_Pa_eV": {"rev-vdW-DF2": [-0.49, -0.25, 0.0], "r²SCAN+rVV10": [-0.89, -0.64, -0.4], "optB88-vdW": [-0.49, -0.24, 0.0], "RPBE": [0.58, 0.83, 1.07]}, "log10_rate_constant_per_s": {"rev-vdW-DF2": [-1.3, 1.7, 3.8], "r²SCAN+rVV10": [-5.6, -1.8, 0.8], "optB88-vdW": [-1.3, 1.7, 3.8], "RPBE": [10.1, 11.1, 11.8], "range": [15.7, 12.9, 11.0], "range_without_RPBE": [4.3, 3.5, 3.0]}}, "in_rev-vdW-DF2": {"bonded": "Al to 3 Ni; Cl to 1 Ni (×2)", "bonds_to_the_slab_Å": {"Al1–Ni(s)": [2.38, 2.65, 2.68], "Cl2–Ni(s)": [2.33], "Cl3–Ni(s)": [2.33]}, "own_bonds_Å": {"Al1–Cl2": 2.28, "Al1–Cl3": 2.28, "Al1–H4": 1.58}, "bader_charge_e": 0.13, "bader_charges_e": {"Al1": 2.14, "Cl2": -0.68, "Cl3": -0.68, "H4": -0.66}, "work_function_eV": {"clean": 5.33, "with_it": 5.45}, "d_band_centre_of_the_bonded_atoms_when_clean_eV": -1.46, "moment_of_the_cell_μB": {"clean": 41.45, "with_it": 40.98}, "largest_move_of_a_slab_atom_Å": 0.12, "wavenumbers_cm-1": "35 39 47 122 148 155 246 316 338 493 520 1884", "poses_and_their_eV_above_it_on_the_structures_mesh": [["Al to 3 Ni; Cl to 3 Ni; Cl to 1 Ni", -0.01], ["Al to 3 Ni; Cl to 1 Ni (×2)", 0.0], ["Al to 1 Ni; Cl to 1 Ni (×2)", 0.07]], "structure_Å": "Al1 0.00 0.00 2.13; Cl2 -1.73 1.47 2.37; Cl3 1.77 1.41 2.39; H4 -0.03 -1.05 3.32; Ni(s) 0.04 -0.99 -0.03; Ni(s) -1.23 1.18 0.11; Ni(s) 1.31 1.18 0.12"}, "doubts": ["Some of these results are doubtful; see the notes after them."], "notes_on_the_results": {"doubts": ["In DFT 2 of its 6 starts didn't stay whole, and the lowest of those became AlH* + 2 Cl*, so this minimum may be a high and short-lived one, whose energy is no guide to how strongly the face binds it."]}, "run_times": ["a search for a fragment's poses with the learned potential PET-MAD (68 atoms): 464 s on 16 vCPUs (AMD EPYC).", "relaxations with a learned potential, and not DFT (68 atoms): 21 s on one shared H100.", "rev-vdW-DF2 relaxation of a slab, 7 runs (64 to 68 atoms): 78 to 1,057 s each on 16 vCPUs (AMD EPYC, Intel Xeon).", "rev-vdW-DF2 single point on a slab, with a search for lower electronic states, 4 runs (64 to 68 atoms): 145 to 322 s each on 16 vCPUs (AMD EPYC, Intel Xeon).", "r²SCAN+rVV10 single point on a slab, with a search for lower electronic states, 2 runs (64 to 68 atoms): 550 to 728 s each on 16 vCPUs (AMD EPYC, Intel Xeon).", "optB88-vdW single point on a slab, with a search for lower electronic states, 2 runs (64 to 68 atoms): 158 to 338 s each on 16 vCPUs (AMD EPYC).", "RPBE single point on a slab, with a search for lower electronic states, 2 runs (64 to 68 atoms): 168 to 316 s each on 16 vCPUs (AMD EPYC, Intel Xeon).", "rev-vdW-DF2 force constants of an adsorbate by finite differences in the DFT code (68 atoms): 368 s on 16 vCPUs (AMD EPYC)."]}